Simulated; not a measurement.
{"formula": "TlTcF6", "space_group": "R-3m", "property": "band gap and magnetic moments under pressure", "method": {"name": "r²SCAN, from cells of slightly less and more volume with the shape and atoms relaxed, at 0 K", "program": "dft", "known_error": "In our tests of r²SCAN on nine mostly stiff crystals without moments, the gap's dE/d ln V was on average 1.0 eV from the measured one and its dE/dP 7 meV per GPa, though a soft crystal's error per GPa can be many times that, and those tests say nothing of a magnet's slopes."}, "notes": ["The slopes leave out spin–orbit coupling, which can change them.", "The remaining notes are on the crystal's structure and ground state.", "r²SCAN can choose the wrong magnetic order, or give one to a crystal that really has none."], "caution": "Some of these results are doubtful; see the notes after them.", "structure": {"cell": {"a": 7.668, "c": 7.539}, "sites": [["Tl", "3a", 0, 0, 0], ["Tc", "3b", 0, 0, 0.5], ["F", "18h", 0.1127, 0.8873, 0.6509]], "relaxed_in": "r²SCAN", "starting_structure": "a guess, made by putting other elements into another crystal's structure, and relaxing or resizing it with learned potentials"}, "values": {"gap_slope_with_pressure_meV_per_GPa": -28.2, "gap_slope_with_log_volume_eV": 0.59, "least_direct_gap_slope_with_log_volume_eV": 0.38, "log_moment_slope_with_log_volume": -0.17, "hydrostatic_bulk_modulus_GPa": 20.8}, "ground_state": {"method": "r²SCAN", "program": "dft", "energy_above_hull_meV_per_atom": 0, "band_gap_eV": 0.18, "band_gap_with_spin_orbit_eV": 0.17, "magnetic_order": "ferromagnetic", "kind_of_order_is_decided_in_this_method": false}, "notes_on_the_results": {"notes": ["With 1% less and more volume (steps of 0.01 in ln V), and the shape and atoms relaxed, in the same magnetic order, the pressure changes by +0.22 and −0.20 GPa, which is a bulk modulus of 20.8 GPa. Each 1% of volume changes a by 0.32% and c by 0.36%.", "The r²SCAN gap changes by −6 meV when squeezed and by +6 meV when stretched, so dE/d ln V is 0.59 eV and dE/dP is −28.2 meV per GPa.", "The least direct gap changes by −4 meV when squeezed and by +4 meV when stretched, so its dE/d ln V is 0.38 eV and its dE/dP is −18.5 meV per GPa.", "The integral of the spin density's size, which is 0.27 μB per atom, changes by +0.18% when squeezed and by −0.16% when stretched, so d ln m/d ln V is −0.17. The net moment doesn't change.", "A slope of under 1 eV in the volume is within the method's error, so even its sign is unsure.", "The remaining notes are on the crystal's structure and ground state.", "Learned potentials relaxed some other structures of this formula and put them higher, and DFT didn't calculate them, so one may still be lower.", "The magnetic order is undecided, since the lowest states are too close to rank with confidence.", "The gap depends on the order: in r²SCAN and on the same k-points, another state, with opposed spins and no net moment, has a gap that is 0.16 eV wider.", "Without a U, the gap in r²SCAN of a compound with moments on an open d shell can be several times too narrow."]}, "run_times": {"this_property": ["r²SCAN relaxation in a fixed cell, 5 runs (8 atoms, 320 k-points, spin-polarised): from 4 s (1 step) to 10 s (3 steps) on 16 vCPUs, summing to 31 s.", "r²SCAN single point with band energies, 3 runs (8 atoms, 320 k-points, bands at 124 k-points, spin-polarised): 9 to 17 s each on 16 vCPUs (Intel Xeon), summing to 37 s.", "Together these used 18 vCPU-minutes."]}}